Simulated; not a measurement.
{"subject": "A step of wet etching: the Ge–H bond of Ge(SiH₃)₃–H, attacked in water by H₂O₂ with HF, as an oxidant, with 3 further water molecules", "context": "The cluster is a free molecule that stands for one site of SiGe, with no lattice to hold it. The etchant is met in mixtures of HF and H₂O₂. Clusters and etchants are crossed systematically, so this needn't be a workable etch, and one step's rate isn't a film's etch rate.", "cluster_smiles": "[SiH3][Ge:1]([SiH3])([SiH3])[H:2]", "etchant_smiles": "[OH:3][OH:4].F", "numbered_atoms": "1 is the centre, 2 leaves it, and 3 or an atom like it attacks, and parts from 4. Protons on N, O, S and halogens are free to move, so the names are of the starting forms.", "total_charge": 0, "method": {"search": "A learned potential (OrbMol-v2), with a correction for the solvent that we fitted to DFT, searched at random for the complexes, intermediates and saddles, with protons passing directly or by way of the other molecules. It kept only paths on which the named etchant breaks the named bond, though a water may bind the centre too, and which leave the cluster's other bonds whole. So an attack by another of the molecules, on another bond or on a capping group may be faster. Most of that search ran on a quicker network that we taught to copy the potential, which then refined the lowest. All structures are closed shells, so no path by way of radicals, or of the solid's own electrons and holes, was searched.", "structures_and_vibrations": "B3LYP-D4 in PySCF, in a C-PCM continuum of water with SMD's radii (but at least 2 Å for metals), then converged the lowest candidates, followed each saddle downhill to both its ends by relaxations in short steps, and gave the vibrations, by differences of its forces. Its basis is def2-SVP on H to F, and def2-TZVP on heavier atoms without the main groups' f functions, with diffuse functions on N, chalcogens and halogens. Every structure, vibration and energy here is from DFT or beyond. ", "energies": "Final energies are single points by PySCF, in the def2-TZVPD basis with density fitting, in SMD's continuum of water at 25 °C, with SMD18's radii for Br and I and at least 2 Å for each metal. Elements past Kr have def2's scalar-relativistic core potentials, and there is no other relativity, no spin–orbit coupling and no counterpoise correction. The second continuum is C-PCM, with 1.2 times the van der Waals radii (1.32 Å for H, and at least 2.4 Å for metals) and no surface tensions. The values in a vacuum are on the same structures. There most ions with two or more negative charges don't bind their last electrons, which only the basis holds in. CCSD(T) is a composite estimate of its basis limit in a vacuum, with ωB97M-V's solvation energy added: Hartree–Fock in quadruple zeta, MP2's correlation extrapolated from triple and quadruple zeta (both by PySCF), and Psi4's DLPNO-CCSD(T) less its local MP2 in triple zeta, with its normal cut-offs, but for a tight one on pairs and looser ones on triples. The bases are jun-cc-pV(n+d)Z for H, B to F and Al to Cl, cc-pwCVnZ for the d block, and aug-cc-pwCVnZ less its highest diffuse shell for the heavier p block, with core potentials from Cu on. The d block's outer cores and the heavier p block's d shells are correlated, and other cores are frozen. On 14 small reactions of ours, the local approximation was 0.014 eV (0.6% of their mean size) from canonical CCSD(T) on average, and at most 0.04 eV (3%), and bound every complex a little too weakly.", "charges_and_bond_orders": "Charges, Wiberg's bond orders (both in intrinsic atomic orbitals) and frontier levels are ωB97M-V's in SMD. Atoms are numbered by their lines in that point's own structure, and angles are in degrees.", "free_energies": "A free energy adds to each method's energy the zero-point and thermal terms of a rigid rotor and harmonic oscillator, with Grimme's free-rotor entropy for soft modes, at 1 mol/L. Each state is the lowest arrangement that was found for it, with no symmetry number or entropy of conformers, so values are for one bond. Changes of conformer and of hydrogen bonds, the moves of protons away from an intermediate's centre or within the reactants' and products' complexes, and a metal's uptake of water are all taken to be fast.", "barriers_and_rates": "The barrier is the largest rise in free energy along the path, from the separate reactants, their complex, or any intermediate that is reached before that rise's top. B3LYP-D4, with estimated thermal terms, judges which minima off the path are so reached. But where such a minimum seemed deep enough to raise the barrier, and its way in lay within about 30 kJ/mol of that top, ωB97M-V at 25 °C settles it for all methods. Every method's barrier is along the path that is lowest by ωB97M-V, which needn't be its own lowest. Rates are Eyring's, with no tunnelling or recrossing. The continuum is that of pure water at 25 °C at every temperature, which is a rough stand-in for a hot or concentrated bath, and its own entropy is counted in the energy. Bringing molecules together costs a gas's entropy here, so a barrier from the separate reactants probably grows too fast with temperature, by roughly 15 kJ/mol in 100 K, and these rates give no reliable activation energy."}, "known_errors": "These calculations missed their check against measurements, in every method. On 31 measured rates of molecules in water, ωB97M-V's barriers are 13 kJ/mol (17%) off on average, which is over a hundredfold in rate. It orders 49 of 53 clearly different pairs of molecules' rates rightly, but its differences are about as far off as the measured ones are large. Against 19 etch rates of Si, Ge and their compounds, each taken as one site's barrier, it's 27 kJ/mol (30%) off, and orders only 16 of 21 clear pairs rightly, so it doesn't predict selectivities. Its 22 activation energies are 30 kJ/mol (51%) too low on average. No molecule tested an oxidation, fluoride's attack on Si, or any bond of Si or Ge but Si–O, and nothing tested HfO₂, ZrO₂, a low-k film or any III–V compound but AlN. For bonds of Ge, ωB97M-V rightly makes SiGe slower than Si in TMAH, but with a barrier 40 kJ/mol (46%) too high. That of Ge in H₂O₂ is 57 (83%) too high, which wrongly makes it slower than Si there, though it really etches far faster. In our oxidations by peroxides, ωB97M-V is on average 14 kJ/mol (about 12% of the barrier) above CCSD(T) at 100 highest saddles whose O–O is over 1.7 Å, by up to 49, but on average level with it at 292 shorter ones. So a barrier with a long O–O is probably too high, and its choice between two mechanisms with unlike O–O lengths is unreliable. The products' complex is the lowest oxidised form that was found, which may lie further steps beyond the last saddle. In our own tests, three new searches in place of the one, with an earlier and less thorough way of following them up, moved 102 barriers by 4 kJ/mol (6%) on average, 13 of them by over 10, and by at most 26. Converging and vibrating the structures again in a triple-zeta basis on every atom moved 21 smaller cases' barriers by 1.2 kJ/mol (1.4%) on average, and by at most 4. The forces leave out the grid's response. Adding it, on a finer grid, moved 34 structures' free energies by 0.3 kJ/mol on average (0.4% of a typical barrier), and by at most 3.", "separate_reactants": {"about": "The zero of every level is the cluster alone at 1 mol/L, and the etchant together with its waters at 1 mol/L, each in the continuum. That leaves out the coming together of HF and H₂O₂ from a dilute bath, whose free energy is +10 kJ/mol by ωB97M-V at 1 mol/L, from three waters round each.", "cluster": {"centre": "Ge2", "centre's_charge": -0.13, "centre's_neighbours": [{"atoms": "Ge2–H8", "group": "H, which leaves", "length_ang": 1.547, "bond_order": 0.97, "charge": -0.05}, {"atoms": "Ge2–Si1", "group": "SiH₃", "length_ang": 2.391, "bond_order": 0.99, "charge": 0.45, "angle_from_the_leaving_atom": 108}, {"atoms": "Ge2–Si3", "group": "SiH₃", "length_ang": 2.391, "bond_order": 0.99, "charge": 0.45, "angle_from_the_leaving_atom": 109}, {"atoms": "Ge2–Si4", "group": "SiH₃", "length_ang": 2.391, "bond_order": 0.99, "charge": 0.45, "angle_from_the_leaving_atom": 108}], "highest_filled_eV": -9.609, "lowest_empty_eV": 1.008}, "etchant_with_its_waters": {"molecules": "H₂O₂ + HF + 3 H₂O", "highest_filled_eV": -10.851}}, "mechanism": "oxidation in one step", "lowest_path_found": [{"point": "the reactants' complex", "molecules": "GeSi₃H₁₀ + H₂O₂ + HF + 3 H₂O", "free_energy_at_25_C_kJ_per_mol": {"ωB97M-V": 28.3, "PBE0-D3(BJ)": 26.5, "r²SCAN-D4": 28.5, "LC-ωPBE-D3(BJ)": 24.1, "ωB97M-V in C-PCM": 40.9}, "energy_without_thermal_terms_by_ωB97M-V_kJ_per_mol": -23.0, "centre": "Ge2", "centre's_charge": -0.14, "centre's_neighbours": [{"atoms": "Ge2–H5", "group": "H, which leaves", "length_ang": 1.541, "bond_order": 0.96, "charge": -0.06}, {"atoms": "Ge2–Si1", "group": "SiH₃", "length_ang": 2.39, "bond_order": 0.99, "charge": 0.45, "angle_from_the_leaving_atom": 108}, {"atoms": "Ge2–Si3", "group": "SiH₃", "length_ang": 2.391, "bond_order": 0.99, "charge": 0.44, "angle_from_the_leaving_atom": 110}, {"atoms": "Ge2–Si4", "group": "SiH₃", "length_ang": 2.392, "bond_order": 0.99, "charge": 0.44, "angle_from_the_leaving_atom": 109}]}, {"point": "saddle 1", "what": "Between the two ends of its descents, Ge2–O6 forms, H5–O6 forms, Ge2–H5 breaks, O6–O7 breaks and H23 moves from F8 to O7.", "unstable_mode_per_cm": "937i", "that_mode_mostly_changes": ["H5–O6", "Ge2–H5", "O7–H23", "F8–H23"], "free_energy_at_25_C_kJ_per_mol": {"ωB97M-V": 146.5, "PBE0-D3(BJ)": 114.5, "r²SCAN-D4": 78.7, "LC-ωPBE-D3(BJ)": 165.0, "ωB97M-V in C-PCM": 154.2}, "energy_without_thermal_terms_by_ωB97M-V_kJ_per_mol": 106.4, "centre": "Ge2", "centre's_charge": -0.08, "centre's_neighbours": [{"atoms": "Ge2–H5", "group": "H, which leaves", "length_ang": 1.65, "bond_order": 0.65, "charge": 0.04}, {"atoms": "Ge2–Si1", "group": "SiH₃", "length_ang": 2.395, "bond_order": 0.98, "charge": 0.47, "angle_from_the_leaving_atom": 103}, {"atoms": "Ge2–Si3", "group": "SiH₃", "length_ang": 2.392, "bond_order": 0.98, "charge": 0.47, "angle_from_the_leaving_atom": 105}, {"atoms": "Ge2–Si4", "group": "SiH₃", "length_ang": 2.395, "bond_order": 0.98, "charge": 0.46, "angle_from_the_leaving_atom": 105}, {"atoms": "Ge2–O6", "group": "OH(O)", "length_ang": 2.978, "bond_order": 0.12, "charge": -0.43, "hydrogen_bonds_accepted": 0, "angle_from_the_leaving_atom": 10}], "other_changing_bonds": [{"atoms": "H5–O6", "length_ang": 1.38, "bond_order": 0.27}, {"atoms": "O6–O7", "length_ang": 1.741, "bond_order": 0.67}, {"atoms": "O7–H23", "length_ang": 1.239, "bond_order": 0.39}, {"atoms": "F8–H23", "length_ang": 1.115, "bond_order": 0.43}]}, {"point": "the products' complex", "molecules": "GeSi₃H₁₀O + HF + 4 H₂O", "free_energy_at_25_C_kJ_per_mol": {"ωB97M-V": -331.6, "PBE0-D3(BJ)": -334.0, "r²SCAN-D4": -333.6, "LC-ωPBE-D3(BJ)": -335.0, "ωB97M-V in C-PCM": -330.0}, "energy_without_thermal_terms_by_ωB97M-V_kJ_per_mol": -383.5, "centre": "Ge2", "centre's_charge": 0.3, "centre's_neighbours": [{"atoms": "Ge2–H5", "group": "H(O), which leaves", "length_ang": 2.426, "bond_order": 0, "charge": 0.38}, {"atoms": "Ge2–Si1", "group": "SiH₃", "length_ang": 2.397, "bond_order": 0.97, "charge": 0.45}, {"atoms": "Ge2–Si3", "group": "SiH₃", "length_ang": 2.402, "bond_order": 0.96, "charge": 0.43}, {"atoms": "Ge2–Si4", "group": "SiH₃", "length_ang": 2.402, "bond_order": 0.96, "charge": 0.44}, {"atoms": "Ge2–O7", "group": "OH", "length_ang": 1.854, "bond_order": 0.71, "charge": -0.81, "hydrogen_bonds_accepted": 2}]}], "barrier": {"at_25_C_kJ_per_mol": {"ωB97M-V": 146.5, "PBE0-D3(BJ)": 114.5, "r²SCAN-D4": 78.7, "LC-ωPBE-D3(BJ)": 165.0, "ωB97M-V in C-PCM": 154.2}, "range_over_the_methods_kJ_per_mol": 86.3, "that_range_as_percent_of_ωB97M-V's_barrier": 59, "by_ωB97M-V_it_runs": "from the separate reactants to saddle 1", "its_parts_by_ωB97M-V_kJ_per_mol": {"energy_in_a_vacuum": 106.9, "the_continuum": -0.5, "zero_point_energy": -9.8, "thermal_enthalpy": 2.6, "minus_T_times_entropy": 47.2}, "the_same_rise_by_the_structures'_B3LYP-D4_kJ_per_mol": 105.8}, "rates": [{"celsius": 25, "barrier_by_ωB97M-V_kJ_per_mol": 146.5, "log10_of_the_rate_per_second_with_1_mol_per_L_of_etchant_with_its_parts_together": {"ωB97M-V": -12.9, "PBE0-D3(BJ)": -7.3, "r²SCAN-D4": -1.0, "LC-ωPBE-D3(BJ)": -16.1, "ωB97M-V in C-PCM": -14.2}}, {"celsius": 80, "barrier_by_ωB97M-V_kJ_per_mol": 155.9, "log10_of_the_rate_per_second_with_1_mol_per_L_of_etchant_with_its_parts_together": {"ωB97M-V": -10.2, "PBE0-D3(BJ)": -5.5, "r²SCAN-D4": -0.2, "LC-ωPBE-D3(BJ)": -12.9, "ωB97M-V in C-PCM": -11.3}}], "net_reaction": {"about": "That bond's reaction with the neutral reagent, between separate molecules in the continuum with no explicit water, each at 1 mol/L but for water, which is pure. The path's own products may differ from these, as by taking up water. Against eight measured equilibria, ωB97M-V's net reactions are 28 kJ/mol (109%) too favourable for the four in which HF replaces a borate's OH, and 6 (47%) off on average for the rest.", "smiles": "OO + [SiH3][GeH]([SiH3])[SiH3] >> O + [OH][Ge]([SiH3])([SiH3])[SiH3]", "free_energy_at_25_C_kJ_per_mol": {"ωB97M-V": -340.3, "PBE0-D3(BJ)": -335.9, "r²SCAN-D4": -337.1, "LC-ωPBE-D3(BJ)": -340.2, "CCSD(T)": -348.8, "ωB97M-V in C-PCM": -334.3}, "energy_without_thermal_terms_by_ωB97M-V_kJ_per_mol": -356.9}, "starts_in_the_search": 8344, "doubts": ["Some of these results are doubtful; see the notes after them."], "series": ["Ge–H, with H or SiH₃ on the centre, in which what changes is the number of SiH₃ groups on the centre", "Ge–H, with OH or SiH₃ on the centre, in which what changes is the number of SiH₃ groups on the centre", "Ge–H, with F or SiH₃ on the centre, in which what changes is the number of SiH₃ groups on the centre", "Ge–H, with SiH₃ or GeH₃ on the centre, in which what changes is the number of GeH₃ groups on the centre", "M–H with three M′H₃ groups, in which what changes is the elements M and M′", "Ge(SiH₃)₃–H with each etchant"], "structures_ang": {"the separate cluster": ["Si 1.517 1.681 0.146", "Ge -0.335 0.299 -0.470", "Si 0.434 -1.801 -1.315", "Si -1.781 -0.033 1.405", "H 1.044 3.000 0.644", "H 2.298 1.022 1.225", "H 2.415 1.908 -1.017", "H -1.134 1.016 -1.584", "H 1.203 -2.516 -0.263", "H -0.711 -2.656 -1.726", "H 1.320 -1.600 -2.492", "H -2.950 -0.870 1.029", "H -2.279 1.270 1.921", "H -1.041 -0.719 2.496"], "the reactants' complex": ["Si 2.454 1.939 1.375", "Ge 1.252 0.603 -0.202", "Si 2.297 -1.536 -0.423", "Si 1.164 1.674 -2.338", "H -0.187 0.426 0.322", "O -2.461 1.621 -1.153", "O -3.066 0.405 -0.681", "F -0.835 -2.968 0.418", "O -0.749 -1.581 2.378", "O -2.633 0.268 2.052", "O -1.616 -1.533 -1.767", "H 2.473 1.281 2.708", "H 3.858 2.124 0.922", "H 1.826 3.278 1.520", "H 1.636 -2.351 -1.473", "H 3.717 -1.333 -0.816", "H 2.272 -2.282 0.862", "H 0.498 3.000 -2.246", "H 0.411 0.831 -3.305", "H 2.541 1.873 -2.860", "H -1.785 1.806 -0.474", "H -2.841 0.310 1.089", "H -2.508 -0.313 -1.112", "H -1.273 -2.059 -1.012", "H -0.782 -2.368 1.258", "H -1.456 -0.876 2.281", "H -3.472 0.044 2.486", "H -0.827 -1.183 -2.210", "H 0.095 -1.101 2.402"], "saddle 1": ["Si 3.188 0.375 2.650", "Ge 1.060 -0.218 1.727", "Si 0.439 -2.508 2.039", "Si -0.692 1.339 2.221", "H 1.315 -0.076 0.104", "O 1.025 0.102 -1.233", "O 0.851 0.370 -2.944", "F -0.517 2.285 -3.022", "O -2.593 1.837 -1.396", "O -1.551 -0.613 -0.980", "O -0.757 -1.767 -3.338", "H 3.539 1.764 2.262", "H 3.115 0.283 4.132", "H 4.232 -0.556 2.153", "H 0.257 -2.781 3.488", "H 1.493 -3.402 1.500", "H -0.840 -2.768 1.330", "H -0.641 1.697 3.662", "H -2.014 0.736 1.916", "H -0.511 2.567 1.406", "H 0.063 -0.169 -1.089", "H 0.309 -0.431 -3.198", "H 0.121 1.371 -2.984", "H -1.845 2.102 -1.985", "H -2.528 2.423 -0.626", "H -1.844 -1.044 -0.163", "H -2.037 0.253 -1.039", "H -1.391 -1.675 -4.066", "H -1.246 -1.496 -2.528"], "the products' complex": ["Si 0.809 3.071 0.295", "Ge -0.890 1.394 0.504", "Si -1.515 0.912 2.772", "Si -2.749 1.681 -0.989", "H -0.525 -0.938 -0.057", "O -1.310 -2.469 -0.082", "O 0.019 -0.107 -0.091", "F 0.800 -3.979 -0.931", "O 2.520 -2.351 -1.175", "O 2.307 -0.918 1.112", "O 1.340 -0.263 -2.439", "H 1.187 3.233 -1.132", "H 0.306 4.366 0.819", "H 2.005 2.657 1.072", "H -2.364 -0.307 2.805", "H -2.275 2.052 3.345", "H -0.296 0.675 3.588", "H -2.252 1.787 -2.385", "H -3.493 2.918 -0.637", "H -3.664 0.515 -0.887", "H -1.552 -2.744 0.816", "H 2.580 -1.885 -0.297", "H 1.466 -0.533 0.751", "H 0.779 -0.126 -1.632", "H -0.592 -3.083 -0.353", "H 1.576 -3.263 -1.044", "H 2.920 -0.171 1.177", "H 0.717 -0.475 -3.151", "H 2.148 -1.649 -1.775"]}, "notes_on_the_results": {"doubts": ["The structures' own method gives a barrier 41 kJ/mol lower, so ωB97M-V's own saddle may lie elsewhere."]}, "run_times": ["search by a learned potential (OrbMol-v2) plus a model of solvation (29 atoms): 747 s on 32 vCPUs (AMD EPYC).", "convergence of saddles, with the descents to their ends, by B3LYP-D4 in C-PCM water, in PySCF (29 atoms): 1,109 s on 8 vCPUs (Intel Xeon).", "relaxation of the lowest candidates by B3LYP-D4 in C-PCM water, in PySCF, 2 runs (29 atoms): 379 to 772 s each on 8 vCPUs (AMD EPYC).", "vibrations by B3LYP-D4 in C-PCM water, in PySCF, 3 runs (29 atoms): 760 to 1,024 s each on 32 vCPUs (Intel Xeon).", "search by a learned potential (OrbMol-v2) plus a model of solvation, 3 runs (14 to 15 atoms): 23 to 381 s each on 16 vCPUs (AMD EPYC).", "relaxation of the lowest candidates by B3LYP-D4 in C-PCM water, in PySCF, 5 runs (3 to 15 atoms): 17 to 128 s each on 4 vCPUs (AMD EPYC).", "vibrations by B3LYP-D4 in C-PCM water, in PySCF, 2 runs (14 to 15 atoms): 105 to 193 s each on 16 vCPUs (AMD EPYC).", "vibrations by B3LYP-D4 in C-PCM water, in PySCF, 3 runs (3 to 15 atoms): 7 to 336 s each on 4 vCPUs (AMD EPYC).", "search by a learned potential (OrbMol-v2) plus a model of solvation, 2 runs (3 to 4 atoms): 10 to 60 s each on 4 vCPUs (AMD EPYC).", "def2-TZVPD single points in PySCF, in four functionals in SMD water, and in ωB97M-V also in C-PCM and a vacuum, 8 runs (3 to 29 atoms): 18 to 1,573 s each on 4 vCPUs (AMD EPYC, Intel Xeon)."]}